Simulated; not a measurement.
{"formula": "ErPdSb", "space_group": "F-43m", "property": "relaxed structure and ground state", "method": {"name": "LDA", "program": "our DFT code", "in_general": "The crystal is relaxed with density functional theory in our DFT code, a plane-wave PAW code, using LDA, the local density approximation, with spin. DFT starts from a learned potential's guess (PET-MAD or PET-OMat) where that lies near the starting structure, and from the starting structure too where the guess goes far. A few collinear magnetic orders are tried wherever a moment survives, and the relaxation keeps the starting symmetry unless such an order lowers it. All this is at 0 K, for perfectly ordered crystals, without zero-point energy, spin–orbit coupling, a Hubbard U or long-range dispersion forces.", "caveats": ["Holding 4f in the core can leave false steps in formation energy against La and Lu, which keep it in the valence. We haven't measured them in LDA. A frozen 4f shell overstates the lanthanides' contraction. In our r²SCAN tests against measured cells, insulators' volumes were typically 2% too large with Pr or Nd and 1 to 2% too small with Dy to Tm, against 0.5% too large with Y, La or Lu.", "Its PAW files were made for PBE, and in tests two programs' LDA formation energies typically differed by 0.01 eV per atom, and by 0.02 in oxides.", "Our PAW files hold the 4f electrons of Er in the core, as those of a trivalent ion, so its 4f moments and levels are left out unless a method treats that shell by name."]}, "notes": ["Er is calculated as trivalent, with its 4f electrons held in the core, so their moment and levels are left out. Its PAW file is pslibrary's, regenerated by Quantum ESPRESSO 7.5's atomic code with an added f projector that was set by agreement with VASP.", "Holding 4f in the core can leave false steps in formation energy against La and Lu, which keep it in the valence. We haven't measured them in LDA. A frozen 4f shell overstates the lanthanides' contraction. In our r²SCAN tests against measured cells, insulators' volumes were typically 2% too large with Pr or Nd and 1 to 2% too small with Dy to Tm, against 0.5% too large with Y, La or Lu."], "values": {"volume_Å3_per_atom": 21.85, "density_g_per_cm3": 10.02, "formation_energy_eV_per_atom": -1.179, "band_gap_eV": 0.24, "least_direct_gap_eV": 1.05, "magnetic_order_without_4f_moments": "none"}, "structure": {"cell": {"a": 6.401}, "sites": [["Er", "4a", 0, 0, 0], ["Pd", "4c", 0.25, 0.25, 0.25], ["Sb", "4b", 0.5, 0.5, 0.5]], "relaxed_in": "LDA", "starting_structure": "a calculated one from the Materials Project", "before_relaxation": {"space_group": "F-43m", "cell": {"a": 6.524}, "sites": [["Er", "4a", 0, 0, 0], ["Pd", "4c", 0.25, 0.25, 0.25], ["Sb", "4b", 0.5, 0.5, 0.5]]}}, "notes_on_the_results": {"notes": ["Relaxed ErPdSb: space group F-43m, 3 atoms in the primitive cell, 21.85 Å³ per atom, 10.02 g/cm³", "Neighbours: Er has 4 Pd at 2.77 Å and 6 Sb at 3.20 Å. Pd has 4 Er at 2.77 Å and 4 Sb at 2.77 Å. Sb has 4 Pd at 2.77 Å and 6 Er at 3.20 Å.", "Formation energy: −1.179 eV per atom, from hcp Er (space group P6_3/mmc), fcc Pd (space group Fm-3m) and rhombohedral Sb (space group R-3m).", "Magnetism: no moments survive from a start with parallel spins. Er's 4f moment is left out, since its 4f electrons are held in the core.", "Band gap (LDA): 0.24 eV, indirect, from Γ to X. The least direct gap is 1.05 eV, at a point near k = (0.1, 0.04, 0.01). Here k is in the reciprocal axes of the conventional cell."]}, "run_times": {"this_calculation": ["Our DFT code, LDA single point, 4 runs (3 atoms): from 3 s (8×8×8 k-mesh) to 4 s (6×6×6 k-mesh, spin-polarised, light settings) on 4 vCPUs (Intel Xeon), summing to 14 s.", "Our DFT code, LDA relaxation (3 atoms, 7×7×7 k-mesh, 5 steps): 14 s on 4 vCPUs (Intel Xeon).", "Our DFT code, LDA single point with band energies, 3 runs (3 atoms, 7×7×7 k-mesh): from 3 s (bands at 11 k-points) to 7 s (bands at 72 k-points) on 4 vCPUs (Intel Xeon), summing to 13 s.", "Together these used 2.7 vCPU-minutes."]}}